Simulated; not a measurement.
{"formula": "In4Se3", "space_group": "Pnnm", "property": "large polarons", "method": {"name": "r²SCAN+rVV10, by Fröhlich's model and Feynman's solution of it, from the band masses, the Born charges and the vibrations at Γ, with the response to a field in r²SCAN", "program": "dft", "known_error": "In our tests on six simple semiconductors and halides, the electrons' coupling lay within 20% of the value that follows from measurements in five (listed by Devreese, arXiv:cond-mat/0004497) and was half of it in CuCl (whose measured phonon we took from memory), and holes, edges of d or f bands and compounds of Pb, Bi or Po weren't tested."}, "notes": ["Spin–orbit coupling is left out. Where an edge is made of the levels of In or Se, other than s levels, it can change that carrier's mass severalfold, and the other values change with the mass.", "Masses are in electron masses, at the polar phonons' energy from each band edge, and α is the Fröhlich coupling. The model leaves out short-range forces, which can trap a carrier whatever its α.", "Here k is in the reciprocal vectors of the cell that is given."], "caution": "Some of these results are doubtful; see the notes after them.", "values": {"electron_frohlich_coupling": 0.44, "electron_polaron_binding_meV": 7.1, "electron_polaron_mass_m_e": 0.14, "hole_frohlich_coupling": 0.907, "hole_polaron_binding_meV": 15, "hole_polaron_mass_m_e": 0.36, "mean_longitudinal_polar_phonon_meV": 16}, "structure": {"cell": {"a": 12.369, "b": 15.302, "c": 4.099}, "sites": [["In", "4g", 0.0251, 0.1865, 0], ["In", "4g", 0.1048, 0.4253, 0], ["In", "4g", 0.1434, 0.0327, 0], ["In", "4g", 0.1607, 0.7099, 0], ["Se", "4g", 0.3432, 0.4241, 0], ["Se", "4g", 0.3484, 0.0957, 0], ["Se", "4g", 0.3609, 0.7704, 0]], "relaxed_in": "r²SCAN+rVV10", "starting_structure": "a calculated one from the Materials Project"}, "ground_state": {"method": "r²SCAN+rVV10", "program": "dft", "energy_above_hull_meV_per_atom": 9, "magnetic_order": "none"}, "notes_on_the_results": {"notes": ["ε∞ is 12.97 and ε₀ is 27.3, and 1/ε∞ − 1/ε₀, as a mean over directions, is 0.0407. The longitudinal polar modes that screen most lie between 6 and 25 meV. One mean stands for them only roughly.", "Electrons, at a point near k = (0, 0.07, 0): the conductivity mass is 0.13, and α uses ⟨√m⟩² = 0.13. Summed over the polar modes, α is 0.44, and with a mean phonon of 16 meV the length √(ħ/2mω) is 43.6 Å. The polaron is bound by 7.1 meV, and its mass is 0.14.", "Holes, at Γ: the conductivity mass is 0.28, and α uses ⟨√m⟩² = 0.52. Summed over the polar modes, α is 0.91, and with a mean phonon of 16 meV the length √(ħ/2mω) is 21.2 Å. The polaron is bound by 14.9 meV, and its mass is 0.36. With the band's anisotropy, the coupling adds to the polaron's mass, to first order, as α = 1.32 would in a round band. By direction and band, the masses run from about 0.14 to 2.5 or more, so one mass stands for them only roughly. The band is no ellipsoid, and by a rough estimate its warping could change the polaron's mass by a tenth to a fifth.", "Each band within 0.12 eV of an edge is calculated out to 0.4 Å⁻¹ from it, and interpolated smoothly between the calculated directions. The conductivity mass is from the carriers' mean squared speed in those bands, by Boltzmann's weights. Their kT is set to two fifths of the phonons' energy, so that a parabolic band's current would be carried at that energy.", "For the coupling and the range of masses, a band is taken as a parabola in each direction, which understates α and the polaron's mass where it flattens further out. Where it doesn't reach the phonons' energy, the parabola is fitted where it comes nearest to that, and is rough. In the coupling, a split-off band counts by its Boltzmann factor at 300 K, or is left out if it's over 0.04 eV away and flat in some direction. A polaron's mass is the conductivity mass times the factor that Feynman's whole solution gives for the ellipsoid that best fits its band.", "With so narrow a calculated gap, ε∞ and a light band's mass can be far off, and the polarons' values with them.", "The remaining notes are on the crystal's structure and ground state.", "In r²SCAN+rVV10, a gap as narrow as this crystal's is often half the real one, or less."]}, "run_times": {"this_property": ["r²SCAN+rVV10 finite-difference Γ-point phonons with their ground state (28 atoms, 60 k-points): 14 min on 16 vCPUs (AMD EPYC).", "r²SCAN DFPT permittivity and Born charges with their ground state (28 atoms, 60 k-points, further k-points of its own for the field's response): 8.3 min on 16 vCPUs (Intel Xeon).", "r²SCAN+rVV10 single point with band energies, 3 runs (28 atoms, 32 k-points): from 18 s (bands at 1 k-point) to 64 s (bands at 99 k-points) on 16 vCPUs (AMD EPYC), summing to 2.0 min.", "Together these used 6.5 vCPU-hours."]}}